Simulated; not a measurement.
{"formula": "Nb4FeGe", "space_group": "P4/mcc", "property": "relaxed structure and formation energy", "method": {"name": "r²SCAN", "program": "dft", "known_error": "On magnetic metals in our tests, it missed measured formation enthalpies by 0.08 eV per atom and volumes by 2% on average. Its competing phases and elements may have used any of our builds. Put on one zero, their energies agreed within 0.13 meV per atom in nine of ten, but about one magnetic run in fifty ended in another state."}, "notes": ["A learned potential took the relaxation's first steps, and DFT finished it. No distortion of lower symmetry was looked for, except any that an order of spins or orbitals brings, so the crystal may be unstable against one.", "The hull is built from a list of measured and predicted phases of these elements, in the same method. Most of those were relaxed by a learned potential and then loosely by DFT, which in a few left the potential's cell as it was.", "In our tests the cohesive energies of 22 transition metals missed by 0.4 eV per atom on average, and a compound carries its elements' errors in proportion.", "The states at the Fermi level are averaged over about 0.1 eV.", "The formation energy is relative to bcc Nb, ferromagnetic bcc Fe and diamond Ge.", "Our list of phases has no other structure of this formula, so none was compared.", "r²SCAN puts the magnetic metals Cr, Fe and Co too low in energy beside many of their compounds, so one that has been made can seem unstable, most of all where that element is among its competing phases. In our tests, the formation energies of CoSb, Co₂P, Zr₂Co, HfCo₂, FeGe, FeSi and Cr₃Si lay about 0.1 to 0.2 eV per atom above measured ones, but those of Pt's alloys with Cr or Fe (CrPt₃, FePt, FePt₃ and Fe₃Pt) lay about as far below.", "r²SCAN can give a metal moments that are too large, or that the real one lacks, and can choose the wrong order."], "structure": {"cell": {"a": 6.274, "c": 5.044}, "sites": [["Nb", "8m", 0.1486, 0.3326, 0], ["Fe", "2a", 0, 0, 0.25], ["Ge", "2c", 0.5, 0.5, 0.25]], "relaxed_in": "r²SCAN", "before_relaxation": {"source": "a calculated one, made by putting other elements into a structure from the Materials Project or the Crystallography Open Database and relaxing it with the learned potential PET-OMat", "space_group": "P4/mcc", "cell": {"a": 6.206, "c": 5.203}, "sites": [["Nb", "8m", 0.1478, 0.3288, 0], ["Fe", "2a", 0, 0, 0.25], ["Ge", "2c", 0.5, 0.5, 0.25]]}}, "values": {"formation_energy_eV_per_atom": -0.174, "energy_above_hull_meV_per_atom": 91, "cohesive_energy_eV_per_atom": 5.89, "band_gap_eV": 0.0, "states_at_fermi_level_per_eV_per_atom": 0.8, "unenhanced_sommerfeld_coefficient_mJ_per_K2_per_mol_of_atoms": 1.89, "density_g_per_cm3": 8.37, "volume_Å3_per_atom": 16.54, "magnetic_order": "antiferromagnetic", "kind_of_order_is_decided_in_this_method": true, "net_moment_μB_per_formula_unit": 0.0, "dimensions_of_bonding": 3, "is_polar": false, "nearest_neighbours_Å": {"Fe–Fe": 2.52, "Ge–Ge": 2.52, "Nb–Fe": 2.61}, "neighbours": {"Nb": "2 Fe at 2.61 Å, 2 Ge at 2.75 Å and 11 Nb at 2.81 to 3.45 Å", "Fe": "2 Fe at 2.52 Å and 8 Nb at 2.61 Å", "Ge": "2 Ge at 2.52 Å and 8 Nb at 2.75 Å"}, "lowest_mixture_of_other_formulas": [{"formula": "Nb2Ge", "space_group": "Pnma", "share_of_atoms": 0.5, "formation_energy_eV_per_atom": -0.511, "structure_is_from": "Alexandria"}, {"formula": "Nb6Fe7", "space_group": "R-3m", "share_of_atoms": 0.309, "formation_energy_eV_per_atom": -0.033, "structure_is_from": "the Materials Project"}, {"formula": "Nb", "share_of_atoms": 0.191}], "energy_above_that_mixture_meV_per_atom": 91}, "run_times": {"relaxation_and_ground_state": ["r²SCAN single point, 12 runs (12 atoms): from 11 s (48 k-points, spin-polarised) to 2.7 min (432 k-points, spin-polarised) on 4 vCPUs, summing to 8.0 min.", "r²SCAN single point, 21 runs (spin-polarised): from 10 s (24 atoms, 90 k-points, light settings) to 76 s (24 atoms, 6×6×6 k-mesh) on 16 vCPUs, summing to 11 min.", "r²SCAN relaxation (12 atoms, 180 k-points, spin-polarised, 5 steps): 4 s on one H100 GPU.", "r²SCAN relaxation (12 atoms, 180 k-points, spin-polarised, 5 steps): 40 s on 4 vCPUs (Intel Xeon 6975P-C).", "r²SCAN relaxation, 9 runs (spin-polarised): from 14 s (12 atoms, 180 k-points, 3 steps) to 1.9 min (24 atoms, 108 k-points, 10 steps) on 16 vCPUs, summing to 8.7 min.", "r²SCAN single point with band energies (24 atoms, 216 k-points, bands at 107 k-points, spin-polarised): 71 s on 16 vCPUs (AMD EPYC).", "Together these used 6.1 vCPU-hours and 4 s of an H100."]}}